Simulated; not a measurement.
{"formula": "Rb4Ge(P2Se6)2", "space_group": "Pca2_1", "property": "a calculation that gave no result", "of": "the gap in a hybrid made for molecules, with unscreened exchange at long range", "method": {"name": "a long-range corrected hybrid, starting from the crystal as relaxed in r²SCAN+rVV10", "program": "The DFT code and perhaps", "settings": {"hybrid": "CAM-B3LYP"}, "in_general": "CAM-B3LYP (Yanai et al., 2004) and LC-ωPBE (Vydrov and Scuseria, 2006) lack a crystal's screening. Spin–orbit coupling and zero-point motion are left out. Allowing for those, in our tests CAM-B3LYP's gaps were 1 to 3 eV too wide in semiconductors and main-group oxides, and LC-ωPBE's 4 to 5, reaching 5 and 7 with partly filled d shells. CAM-B3LYP was within about 1 eV in alkali halides and alkaline-earth fluorides. The DFT code gives the levels and the moments. Our own scripts find the band edges, taking levels between the k-mesh's points from a like hybrid of shorter range."}, "notes": ["Its times may leave out other runs that it had begun."], "structure": {"cell": {"a": 14.108, "b": 7.304, "c": 24.288}, "sites": [["Rb", "4a", 0.0272, 0.2055, 0], ["Rb", "4a", 0.1218, 0.3158, 0.4004], ["Rb", "4a", 0.1632, 0.6947, 0.1292], ["Rb", "4a", 0.1789, 0.6843, 0.7735], ["Ge", "4a", 0.0829, 0.1524, 0.6938], ["P", "4a", 0.0486, 0.7529, 0.3063], ["P", "4a", 0.0981, 0.1924, 0.8422], ["P", "4a", 0.1094, 0.3597, 0.5617], ["P", "4a", 0.2139, 0.1284, 0.5757], ["Se", "4a", 0.0153, 0.7312, 0.0193], ["Se", "4a", 0.0547, 0.9685, 0.237], ["Se", "4a", 0.0598, 0.4866, 0.2687], ["Se", "4a", 0.0701, 0.4455, 0.6505], ["Se", "4a", 0.0951, 0.9327, 0.8819], ["Se", "4a", 0.1164, 0.9285, 0.6259], ["Se", "4a", 0.1347, 0.4289, 0.8898], ["Se", "4a", 0.1489, 0.8207, 0.3684], ["Se", "4a", 0.1721, 0.2138, 0.1284], ["Se", "4a", 0.1872, 0.5803, 0.5251], ["Se", "4a", 0.1975, 0.1891, 0.7648], ["Se", "4a", 0.246, 0.0159, 0.4974]], "relaxed_in": "r²SCAN+rVV10", "starting_structure": "a measured one from the Crystallography Open Database"}, "notes_on_the_results": {"notes": ["The run of CAM-B3LYP didn't finish."]}, "run_times": {"this_calculation": ["CAM-B3LYP single point (84 atoms, 4 k-points): 47 min on 32 vCPUs (AMD EPYC).", "The DFT code, double-range-separated hybrid single point with band energies, unfinished (84 atoms, 4 k-points, bands at 3 k-points): 19 h on 32 vCPUs (AMD EPYC).", "Together these used 625 vCPU-hours."]}}